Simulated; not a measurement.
{"fragment": "SiCl2CH2CHCH2", "formula": "SiC3H5Cl2", "face": "NiSi(010)", "about": "Part of a network of reactions for the thermal atomic layer deposition of NiSi on itself. The slab was cut from the crystal at rev-vdW-DF2's lattice (a = 5.156, b = 3.364, c = 5.600 Å), and is 6.7 Å thick, with its lowest 40% of atoms held and Ni and Si outermost. In rev-vdW-DF2 its surface energy is 16% above that of the lowest face that was tried, (111), at chemical potentials midway between those of the film's equilibria with its two neighbouring solids. In rev-vdW-DF2's tests of this slab with Cl, CO and an adatom, a finer k-mesh than the energies' moved an energy of adsorption by up to 0.01 eV (0.9%), a wider cell (where the site was the same) by 0.05 eV (3.9%), and more held layers by 0.03 eV (2.3%), where the percentages are of those energies' mean size. Large adsorbates in the wide cell also shift the top atoms sideways, by up to 0.5 Å, which those tests don't cover. ", "method": "Plane-wave PAW DFT. rev-vdW-DF2 made the structures and vibrations, from starts that learned potentials proposed, and r²SCAN+rVV10, optB88-vdW and RPBE are single points on those structures. optB88-vdW is close kin to rev-vdW-DF2, so their agreement shows little, and RPBE has no dispersion, so it binds large fragments too weakly. A star marks what is adsorbed. Each fragment is alone in its cell on a clean face, where a film that grows is crowded and rough. Energies are electronic, with no zero-point energy unless they say so. The slab is Ni40Si40, with its lowest 32 atoms held, in a cell of 1.16 nm² by 22.5 Å, with a dipole correction. Its k-mesh is 2×2 shifted for structures and 3×3 shifted for energies, which are extrapolated from a Gaussian smearing of 0.2 eV. Each energy had a search for lower electronic states. rev-vdW-DF2's also tested for a magnet, and the other methods have spin only where it found one. Free molecules and solids were relaxed in rev-vdW-DF2 too, in cells and meshes of their own, and each method has one cutoff for them and the slab. Atoms count as bonded within 1.22 times the sum of their covalent radii plus 0.1 Å, and hollows of different stacking aren't told apart. Wavenumbers are with the slab held still, so by the reduced mass the stretch of a bond to one of its atoms is too low, by up to about half where that atom is much the lighter.", "search": "The learned potential PET-MAD relaxed 112 starts, which were made by docking it at random sites. It then tried 96 changes to the lowest. Another learned potential relaxed 144 more starts. DFT relaxed 5 of the proposed structures.", "known_errors": ["Against 9 binding energies of H, O and small molecules on Ru, Rh and Ir, derived from measurements, the mean absolute error was 0.33 eV (29% of the mean size) in rev-vdW-DF2, 0.49 (43%) in r²SCAN+rVV10, 0.33 (29%) in optB88-vdW and 0.29 (25%) in RPBE. In rev-vdW-DF2, all of them were too strong. RPBE's error is mostly that of NH₃ and two alkanes, which it binds too weakly or not at all. In rev-vdW-DF2, 7 differences between them of over 0.2 eV (0.61 on average) were 25% off, and 100% had the right sign. So rev-vdW-DF2 missed our pass mark (0.2 eV and 25%, with differences under 50% off and 85% right in sign). Trends between faces are barely tested. No measured case had a halogen, a precursor or a large ligand, or was on Mo or a compound.", "A random 75 early fragments were searched again, about three times as hard and from another seed. In rev-vdW-DF2 that found a state over 0.1 eV lower (3% of a mean formation energy) in 6 of them, by at most 0.8 eV. The larger ones among them had had about 50 to 65 starts on PET-MAD, where later ones have 112."], "first_starts_that_became_something_else_on_PET-MAD": {"SiClCH2CHCH2* + Cl*": 14, "cyclo[CH(CH2)CH2SiCl]* + Cl*": 1, "SiCH2CHCH2* + 2 Cl*": 1, "[Cl][Si]12[CH2][CH]1[CH2]2* + Cl*": 1}, "formation_energy_eV": {"reaction": "3 CH4(g) + SiH4(g) + 2 HCl(g) → SiCl2CH2CHCH2* + 6.5 H2(g)", "rev-vdW-DF2": -1.39, "r²SCAN+rVV10": -1.59, "optB88-vdW": -1.44, "RPBE": 0.67, "range": "2.26 eV, 178% of their mean size (0.20 eV without RPBE)", "signs": "differ, but only by RPBE's"}, "in_rev-vdW-DF2": {"bonded": "C to 1 Si (×2); Si to 1 Si; Cl to 1 Ni", "bonds_to_the_slab_Å": {"C1–Si(s)": [1.94], "C4–Si(s)": [1.96], "Si9–Si(s)": [2.33], "Cl10–Ni(s)": [2.5]}, "own_bonds_Å": {"C1–C4": 1.54, "C4–C6": 1.54, "C6–Si9": 1.88, "Si9–Cl10": 2.15, "Si9–Cl11": 2.07}, "bader_charge_e": -1.43, "bader_charges_e": {"C1": -0.62, "C4": -0.57, "C6": -0.69, "Si9": 1.83, "Cl10": -0.7, "Cl11": -0.74}, "work_function_eV": {"clean": 5.01, "with_it": 4.75}, "d_band_centre_of_the_bonded_atoms_when_clean_eV": -1.77, "largest_move_of_a_slab_atom_Å": 0.2, "poses_and_their_eV_above_it_on_the_structures_mesh": [["C to 1 Si (×2); Si to 1 Si; Cl to 1 Ni", 0.0], ["C to 1 Si (×2); Si to 1 Ni and 1 Si; Cl to 1 Si", 0.12], ["C to 1 Si (×2); Si to 1 Ni; Cl to 1 Ni", 0.2], ["C to 1 Si (×2); Si to 2 Ni and 1 Si; Cl to 1 Ni", 0.2], ["C to 1 Si (×2); Si to 2 Ni; Cl to 1 Ni", 0.23]], "structure_Å": "C1 0.00 0.00 1.74; H2 0.65 -0.24 2.60; H3 -0.86 -0.69 1.78; C4 -0.47 1.47 1.81; H5 -1.38 1.52 2.44; C6 0.60 2.37 2.45; H7 1.59 2.19 1.97; H8 0.72 2.14 3.52; Si9 0.28 4.20 2.17; Cl10 -1.84 4.47 2.38; Cl11 1.13 5.33 3.67; Si(s) 0.97 -0.29 0.09; Si(s) -1.13 2.10 0.08; Si(s) 1.01 4.78 0.04; Ni(s) -2.62 3.90 0.07"}, "run_times": ["a search for a fragment's poses with the learned potential PET-MAD (91 atoms): 624 s on 16 vCPUs (Intel Xeon).", "relaxations with a learned potential, and not DFT (91 atoms): 21 s on one shared H100.", "rev-vdW-DF2 relaxation of a slab, 6 runs (80 to 91 atoms): 40 to 124 s each on 16 vCPUs (AMD EPYC, Intel Xeon).", "rev-vdW-DF2 single point on a slab, with a search for lower electronic states, 3 runs (80 to 91 atoms): 25 to 547 s each on 16 vCPUs (AMD EPYC, Intel Xeon).", "r²SCAN+rVV10 single point on a slab, with a search for lower electronic states, 2 runs (80 to 91 atoms): 195 to 243 s each on 16 vCPUs (AMD EPYC, Intel Xeon).", "optB88-vdW single point on a slab, with a search for lower electronic states, 2 runs (80 to 91 atoms): 48 to 56 s each on 16 vCPUs (AMD EPYC, Intel Xeon).", "RPBE single point on a slab, with a search for lower electronic states, 2 runs (80 to 91 atoms): 28 to 77 s each on 16 vCPUs (AMD EPYC, Intel Xeon).", "rev-vdW-DF2 force constants of an adsorbate by finite differences in the DFT code, 2 runs (91 atoms): 485 to 805 s each on 16 vCPUs (AMD EPYC, Intel Xeon)."]}